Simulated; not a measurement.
{"formula": "Cr2Ni9As", "space_group": "P-1", "property": "orbital make-up of the electronic states", "method": {"name": "r²SCAN, with Löwdin's projections of the states", "program": "our DFT code", "known_error": "In our tests on 61 crystals, our DFT code and VASP agreed within 0.05 eV on a centre and 1 point on a share nine times in ten, but another choice of orbitals often changes a share by 10 to 60% of itself, and typically moves a centre by 0.1 eV, or by 0.3 for an early metal's d and 0.7 for a metal's p."}, "notes": ["Our DFT code projects the states on free atoms' orbitals, made orthogonal by Löwdin's method, and our own script averages over energy, so counts and shares are approximate.", "A shell's centre is the mean energy of the middle 80% of its filled states, over all its element's atoms, and its marks are the means around their 10% and 90% points. Its count includes its share of the bonds, so a formally empty shell has one too.", "Energies are from the Fermi level, and states are counted down to −12 eV, or −17 for Cr 3d, As 4s and As 4p. A shell may have gaps between its marks, so its centre is a mean and needn't be a level. Weight in a distant band can pull a mark far out, and the centre too.", "Densities of states are of both spins, and are converged to about 5%, except beside narrow peaks and in dips. Those at the Fermi level are averaged over about 0.1 eV, so beside a steep edge they take in its tail.", "The rest of the states lies in shells that aren't named, such as most elements' outer s, or in no orbital, as between the atoms. Most metals' empty p shells aren't projected on, so their neighbours' counts and shares take in part of that weight.", "The remaining notes are on the crystal's structure and ground state.", "r²SCAN puts the magnetic metals Cr, Fe and Co too low in energy beside many of their compounds, so one that has been made can seem unstable, most of all where that element is among its competing phases.", "r²SCAN can give a metal moments that are too large, or that the real one lacks, and can choose the wrong order."], "values": {"filled_shells": {"Cr 3d": {"electrons_per_atom": 5.1, "centre_eV": -2.4, "lower_mark_eV": -4.6, "upper_mark_eV": -0.5}, "Ni 3d": {"electrons_per_atom": 8.8, "centre_eV": -2.04, "lower_mark_eV": -3.9, "upper_mark_eV": -0.5}, "As 4s": {"electrons_per_atom": 1.6, "centre_eV": -12.8, "lower_mark_eV": -13.5, "upper_mark_eV": -5.9}, "As 4p": {"electrons_per_atom": 3.8, "centre_eV": -5.65, "lower_mark_eV": -7.6, "upper_mark_eV": -2.3}}, "states_at_the_fermi_level_per_eV_per_atom": 1.08, "mean_states_per_eV_per_atom_in_ranges_from_the_fermi_level": {"−1.5 to 0 eV": 1.85, "−0.3 to 0 eV": 1.28, "0 to 0.3 eV": 0.92, "0 to 1.5 eV": 0.61}, "shares_at_the_fermi_level_percent": {"Ni 3d": 75, "Cr 3d": 16, "As 4p": 2, "As 4s": 1, "the rest": 6}, "states_at_the_fermi_level_per_eV_per_atom_of_its_element": {"Cr 3d": 1.06, "Ni 3d": 1.08, "As 4s": 0.085, "As 4p": 0.23}}, "structure": {"cell": {"a": 4.342, "b": 5.559, "c": 6.149, "alpha": 111.03, "beta": 91.09, "gamma": 104.47}, "sites": [["Cr", "2i", 0.4132, 0.7496, 0.9276], ["Ni", "1a", 0, 0, 0], ["Ni", "2i", 0.0878, 0.7507, 0.585], ["Ni", "2i", 0.1685, 0.5022, 0.1689], ["Ni", "2i", 0.2406, 0.2419, 0.7497], ["Ni", "2i", 0.3329, 1.0045, 0.3371], ["As", "1h", 0.5, 0.5, 0.5]], "relaxed_in": "r²SCAN", "starting_structure": "a calculated one from the Alexandria database"}, "ground_state": {"method": "r²SCAN", "program": "our DFT code", "energy_above_hull_meV_per_atom": 85, "magnetic_order": "antiferromagnetic"}, "notes_on_the_results": {"notes": ["Within 1.5 eV of the Fermi level the density of states, per eV and atom and averaged over about 0.1 eV, is highest (2.16) at −1.25 eV. Within 1.5 eV of the Fermi level it is lowest (0.41) at +1.20 eV."]}, "run_times": {"this_property": ["Our DFT code, r²SCAN single point with density of states (24 atoms, 210 k-points, 1,287-point k-mesh for the density of states, spin-polarised): 8.7 min on 16 vCPUs (AMD EPYC)."]}}